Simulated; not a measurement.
{"formula": "BiFeO4", "space_group": "Cmmm", "property": "altermagnetism and spin splitting", "method": {"name": "r²SCAN+U (U = 2.5 eV on Fe)", "program": "dft", "known_error": "Its classing of a given order agreed with a second analysis for all 137 antiferromagnets in our tests, so it is as sure as the calculated order and structure."}, "notes": ["The values leave out spin–orbit coupling.", "The remaining notes are on the crystal's structure and ground state.", "In our tests on oxides, the gap in r²SCAN with a U missed measured ones by 0.5 eV on average, and was about as often too wide as too narrow.", "r²SCAN+U can choose the wrong magnetic order, or give one to a crystal that really has none."], "values": {"is_altermagnet": false, "largest_spin_moment_within_a_sphere_μB": 4.0}, "structure": {"cell": {"a": 6.603, "b": 6.774, "c": 3.243}, "sites": [["Bi", "2a", 0, 0, 0], ["Fe", "2c", 0.5, 0, 0.5], ["O", "4g", 0.3143, 0, 0], ["O", "4j", 0, 0.203, 0.5]], "relaxed_in": "r²SCAN+U (U = 2.5 eV on Fe)", "starting_structure": "a calculated one from the Alexandria database"}, "ground_state": {"method": "r²SCAN+U", "program": "dft", "energy_above_hull_meV_per_atom": 42, "magnetic_order": "antiferromagnetic"}, "notes_on_the_results": {"notes": ["In the calculated order, spins are opposed in all of the Fe–Fe pairs at 3.24 Å. The real crystal's pattern can be another.", "It isn't an altermagnet, since a translation takes one spin's atoms to the other's, which makes the two spins' bands the same at every k-point. None of the orders that were searched is one."]}}